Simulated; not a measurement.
{"formula": "Ba2HfO4", "space_group": "Pbam", "property": "barrier to an ion's migration", "of": {"ion": "Ba", "charge": 2, "mechanism": "vacancy", "path": "the easiest"}, "method": {"name": "HSE06 in a supercell, on paths from nudged elastic bands in the learned potential PET-MAD", "program": "The DFT code, with UPET 0.3.1 and ASE 3.30 for the paths", "known_error": "In our tests on 21 barriers of charged defects in insulators, nearly all of them vacancies, HSE06 missed the measured one by 0.16 eV on average and was too low in 17, where r²SCAN missed by 0.13 eV."}, "notes": ["The barrier is the least energy, above the lowest form of one isolated vacancy, at which the hops that were found join into an endless path. The energy to make the vacancy, its binding to other defects, and zero-point motion are left out.", "The supercell has 56 atoms and repeats every 9.4 Å, with the crystal's lattice held. The vacancy is made by removing Ba²⁺, against a uniform background charge, so no polaron goes with it. The lattice is r²SCAN's, and HSE06's own could give another barrier. The potential has no notion of charge, so its own energies may be those of another charge.", "The potential's own figures, the neighbours at the saddle and the size corrections come from structures that the learned potential PET-MAD relaxed and DFT didn't. The potential was trained on r²SCAN, and has no notion of charge.", "Each energy has its own size correction, for the strain between the defect and its periodic copies, which the potential finds in a cell of 224 atoms. By a sum over point charges, the charge's interaction with its copies makes the barrier too high by about 0.8 eV divided by the static permittivity, which wasn't calculated.", "HSE06 samples the supercell's whole zone with one special k-point.", "The search follows a limited number of forms and hops, and can miss a lower path.", "Fixed settings of the search for hops, unless a run says otherwise: BFGS relaxes the defect's forms to 0.015 eV/Å or for 150 steps, whichever comes first. Each hop is first relaxed halfway along, in up to 5 of the roomiest ways past the atoms in between. Only hops that may bear on a barrier, and a few more, get a band, by one of those ways. Another way gets one only if its middle lies below that band's top, so a lower way can be missed. A band starts with 5 to 9 images between its ends, and has springs of 1 eV/Å² and the improved tangent. FIRE moves it to 0.3 eV/Å or for 25 steps, and then, with its top image climbing and looser limits for the others, to 0.04 eV/Å or for 80 steps. A band that passes a resting place is split there. A top image that hasn't settled is then moved on its own, by BFGS. A hop is given up if its ends relax to other places, if over 0.12 eV/Å is left on its top image, or if an atom jumps over 2.2 Å between images. In a larger cell BFGS relaxes each form and saddle to 0.01 eV/Å or for 110 steps, with a saddle kept from moving along its unstable mode, or along its band if none is found. It counts as lost there if its fastest atom's distance to one of its 4 nearest neighbours changes by over 0.3 Å. Any band still running 120 minutes into the search is stopped, and so is any relaxation at 180 minutes.", "Fixed settings of the denser bands in PET-MAD: up to 12 hops that still have no saddle, and may decide the easiest path or the barrier that was asked for, get such bands from two starts, and keep the lower. Those have 7 to 35 images between their ends, whatever number the run has set, and springs of 5 eV/Å². FIRE moves them whole for up to 250 steps, and only then do their top images climb, by BFGS. They are given up 220 minutes into the search, and in this potential the search's other two limits on time are 180 minutes longer than usual.", "Fixed settings of DFT's correction of a hop: it takes up to 10 quasi-Newton steps, which start from the potential's force constants and move no atom over 0.2 Å. They end once the next is predicted to change the energy by under 0.02 eV, or 0.06 after the last that is allowed, and that change is added. A saddle whose first forces reach 0.15 eV/Å (rms) is also tested by a step off it, if any step is left. HSE06 takes its own such steps after the semilocal functional's, from that one's geometry and force constants wherever it has settled the cell.", "The values leave out spin–orbit coupling.", "The remaining notes are on the crystal's structure and ground state.", "The gap in r²SCAN is typically 20 to 30% too narrow, by our tests."], "caution": "Some of these results are doubtful; see the notes after them.", "values": {"barrier_eV": 0.42, "path_crosses_the_crystal": "along c", "hops_calculated_in_DFT": [{"between": "two Ba sites", "length_Å": 3.42, "direction": "along c", "saddle_above_the_lowest_form_eV": 0.42}], "neighbours_of_the_moving_ion": {"at_the_limiting_saddle": "4 O at 2.38 to 2.77 Å, 2 more O at 3.22 Å and 3 Hf at 3.53 to 4.00 Å", "nearest_other_atom_there": "Ba at 3.74 Å", "nearest_O_there_had_they_not_moved": "2.25 to 2.85 Å", "nearest_O_when_it_is_on_its_lattice_site": "6 at 2.62 to 2.86 Å"}, "size_correction_in_the_barrier_eV": -0.11, "by_the_learned_potential_alone": {"barrier_eV": 0.42, "energies_along_the_limiting_hop_without_size_correction_eV": [0.01, 0.17, 0.46, 0.52, 0.53, 0.47, 0.4, 0.11, 0.01], "limiting_hop_bows_by_Å": 0.5}}, "structure": {"cell": {"a": 6.434, "b": 10.695, "c": 3.423}, "sites": [["Ba", "4g", 0.0623, 0.3229, 0], ["Hf", "2b", 0, 0, 0.5], ["O", "4g", 0.1966, 0.0477, 0], ["O", "4h", 0.1274, 0.8236, 0.5]], "relaxed_in": "r²SCAN", "starting_structure": "a guess, made by putting other elements into a known structure and scaling its cell"}, "ground_state": {"method": "r²SCAN", "program": "dft", "energy_above_hull_meV_per_atom": 143, "magnetic_order": "none"}, "notes_on_the_results": {"notes": ["For the vacancy and the saddle, DFT's energy is that of a structure which the potential relaxed and DFT didn't, since DFT's forces on it were already small.", "For comparison, r²SCAN by the DFT code puts the limiting saddle 0.43 eV above the same form of the vacancy, with the same correction for the cell's size, where HSE06 has 0.42. r²SCAN's forces were already small for the vacancy and the saddle, which it left as the potential had relaxed them.", "On the vacancy and the saddle as the potential had relaxed them, HSE06 found forces of 0.07 and 0.07 eV/Å (rms), for which the change from relaxing, under 0.02 eV, was only estimated.", "Of 5 candidate hops, the potential has a finished band for 3. With no correction for the cell's size, it has the limiting hop's top at 0.53 eV. The lowest hops that this calculation left to the potential are one of 3.58 Å in the ab plane, with its top at 1.00 eV; one of 3.87 Å in the ab plane, at 1.41 eV. Those with no finished band include one of 5.17 Å, whose roughly relaxed middle lies at 3.43 eV.", "HSE06's barrier was sought only for the easiest path. In the semilocal functional, the easiest path takes 0.43 eV, and joining hops into one network in all three directions takes 1.46 eV, by a calculation that rests partly on structures which only the potential relaxed.", "In the supercell the potential has 0.53 eV for the saddle that limits its own easiest path, and on the same structures, with no atom moved, a second potential, PET-OMat, has 0.49 eV.", "The remaining notes are on the crystal's structure and ground state.", "The crystal lies 143 meV per atom above another structure of this formula, one from the Materials Project in space group I4/mmm."]}, "run_times": {"this_property": ["HSE06 single point, 3 runs: from 6 s (14 atoms, 20 k-points) to 38 s (55 atoms, 1 k-point, charged cell) on 16 vCPUs (AMD EPYC), summing to 81 s.", "r²SCAN single point, 3 runs: from 9 s (14 atoms, 20 k-points) to 21 s (55 atoms, 1 k-point, charged cell) on 4 vCPUs (AMD EPYC), summing to 51 s.", "The learned potential PET-MAD, relaxations and nudged elastic bands for a vacancy's hops, then single points of the smaller cell in PET-OMat (55 atoms, at least 3 paths, minima and saddles relaxed again with 223 atoms): 4.0 min on 16 vCPUs (AMD EPYC).", "The learned potential PET-MAD, finite-difference Hessian to precondition DFT's steps, 2 runs (55 atoms): 60 to 61 s each on 4 vCPUs (AMD EPYC).", "Together these used 98 vCPU-minutes."]}}